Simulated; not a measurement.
{"subject": "A step of wet etching: the Si–H bond of Si(OH)–H on an edge of a ten-atom cage cut from silicon and capped with H, as on a (100) face, attacked in water by H₂O₂, as an oxidant, with 3 further water molecules", "context": "The cluster is a free molecule that stands for one site of silicon, with no lattice to hold it. The etchant is met in peroxide baths. Clusters and etchants are crossed systematically, so this needn't be a workable etch, and one step's rate isn't a film's etch rate.", "cluster_smiles": "O[Si:1]1([H:2])[SiH]2[SiH2][SiH]3[SiH2][SiH]([SiH2]2)[SiH2][SiH]1[SiH2]3", "etchant_smiles": "[OH:3][OH:4]", "numbered_atoms": "1 is the centre, 2 leaves it, and 3 or an atom like it attacks, and parts from 4. Protons on N, O, S and halogens are free to move, so the names are of the starting forms.", "total_charge": 0, "method": {"search": "A learned potential (OrbMol-v2), with a correction for the solvent that we fitted to DFT, searched at random for the complexes, intermediates and saddles, with protons passing directly or by way of the other molecules. It kept only paths on which the named etchant breaks the named bond, though a water may bind the centre too, and which leave the cluster's other bonds whole. So an attack by another of the molecules, on another bond or on a capping group may be faster. Most of that search ran on a quicker network that we taught to copy the potential, which then refined the lowest. All structures are closed shells, so no path by way of radicals, or of the solid's own electrons and holes, was searched.", "structures_and_vibrations": "B3LYP-D4 in PySCF, in a C-PCM continuum of water with SMD's radii (but at least 2 Å for metals), then converged the lowest candidates, followed each saddle downhill to both its ends by relaxations in short steps, and gave the vibrations, by differences of its forces. Its basis is def2-SVP on H to F, and def2-TZVP on heavier atoms without the main groups' f functions, with diffuse functions on N, chalcogens and halogens. Every structure, vibration and energy here is from DFT or beyond. ", "energies": "Final energies are single points by PySCF, in the def2-TZVPD basis with density fitting, in SMD's continuum of water at 25 °C, with SMD18's radii for Br and I and at least 2 Å for each metal. Elements past Kr have def2's scalar-relativistic core potentials, and there is no other relativity, no spin–orbit coupling and no counterpoise correction. The second continuum is C-PCM, with 1.2 times the van der Waals radii (1.32 Å for H, and at least 2.4 Å for metals) and no surface tensions. The values in a vacuum are on the same structures. There most ions with two or more negative charges don't bind their last electrons, which only the basis holds in. CCSD(T) is a composite estimate of its basis limit in a vacuum, with ωB97M-V's solvation energy added: Hartree–Fock in quadruple zeta, MP2's correlation extrapolated from triple and quadruple zeta (both by PySCF), and Psi4's DLPNO-CCSD(T) less its local MP2 in triple zeta, with its normal cut-offs, but for a tight one on pairs and looser ones on triples. The bases are jun-cc-pV(n+d)Z for H, B to F and Al to Cl, cc-pwCVnZ for the d block, and aug-cc-pwCVnZ less its highest diffuse shell for the heavier p block, with core potentials from Cu on. The d block's outer cores and the heavier p block's d shells are correlated, and other cores are frozen. On 14 small reactions of ours, the local approximation was 0.014 eV (0.6% of their mean size) from canonical CCSD(T) on average, and at most 0.04 eV (3%), and bound every complex a little too weakly.", "charges_and_bond_orders": "Charges, Wiberg's bond orders (both in intrinsic atomic orbitals) and frontier levels are ωB97M-V's in SMD. Atoms are numbered by their lines in that point's own structure, and angles are in degrees.", "free_energies": "A free energy adds to each method's energy the zero-point and thermal terms of a rigid rotor and harmonic oscillator, with Grimme's free-rotor entropy for soft modes, at 1 mol/L. Each state is the lowest arrangement that was found for it, with no symmetry number or entropy of conformers, so values are for one bond. Changes of conformer and of hydrogen bonds, the moves of protons away from an intermediate's centre or within the reactants' and products' complexes, and a metal's uptake of water are all taken to be fast.", "barriers_and_rates": "The barrier is the largest rise in free energy along the path, from the separate reactants, their complex, or any intermediate that is reached before that rise's top. B3LYP-D4, with estimated thermal terms, judges which minima off the path are so reached. But where such a minimum seemed deep enough to raise the barrier, and its way in lay within about 30 kJ/mol of that top, ωB97M-V at 25 °C settles it for all methods. Every method's barrier is along the path that is lowest by ωB97M-V, which needn't be its own lowest. Rates are Eyring's, with no tunnelling or recrossing. The continuum is that of pure water at 25 °C at every temperature, which is a rough stand-in for a hot or concentrated bath, and its own entropy is counted in the energy. Bringing molecules together costs a gas's entropy here, so a barrier from the separate reactants probably grows too fast with temperature, by roughly 15 kJ/mol in 100 K, and these rates give no reliable activation energy."}, "known_errors": "These calculations missed their check against measurements, in every method. On 31 measured rates of molecules in water, ωB97M-V's barriers are 13 kJ/mol (17%) off on average, which is over a hundredfold in rate. It orders 49 of 53 clearly different pairs of molecules' rates rightly, but its differences are about as far off as the measured ones are large. Against 19 etch rates of Si, Ge and their compounds, each taken as one site's barrier, it's 27 kJ/mol (30%) off, and orders only 16 of 21 clear pairs rightly, so it doesn't predict selectivities. Its 22 activation energies are 30 kJ/mol (51%) too low on average. No molecule tested an oxidation, fluoride's attack on Si, or any bond of Si or Ge but Si–O, and nothing tested HfO₂, ZrO₂, a low-k film or any III–V compound but AlN. For Si–Si and Si–H bonds, ωB97M-V's barriers are 4 kJ/mol (5%) off on average against five etch rates of silicon, in baths with no oxidant. In our oxidations by peroxides, ωB97M-V is on average 14 kJ/mol (about 12% of the barrier) above CCSD(T) at 100 highest saddles whose O–O is over 1.7 Å, by up to 49, but on average level with it at 292 shorter ones. So a barrier with a long O–O is probably too high, and its choice between two mechanisms with unlike O–O lengths is unreliable. The products' complex is the lowest oxidised form that was found, which may lie further steps beyond the last saddle. In our own tests, three new searches in place of the one, with an earlier and less thorough way of following them up, moved 102 barriers by 4 kJ/mol (6%) on average, 13 of them by over 10, and by at most 26. Converging and vibrating the structures again in a triple-zeta basis on every atom moved 21 smaller cases' barriers by 1.2 kJ/mol (1.4%) on average, and by at most 4. The forces leave out the grid's response. Adding it, on a finer grid, moved 34 structures' free energies by 0.3 kJ/mol on average (0.4% of a typical barrier), and by at most 3.", "separate_reactants": {"about": "The zero of every level is the cluster alone at 1 mol/L, and the etchant together with its waters at 1 mol/L, each in the continuum.", "cluster": {"centre": "Si2", "centre's_charge": 0.74, "centre's_neighbours": [{"atoms": "Si2–H13", "group": "H, which leaves", "length_ang": 1.492, "bond_order": 0.9, "charge": -0.15}, {"atoms": "Si2–O1", "group": "OH", "length_ang": 1.675, "bond_order": 0.75, "charge": -0.9, "hydrogen_bonds_accepted": 0, "angle_from_the_leaving_atom": 110}, {"atoms": "Si2–Si3", "group": "SiH(Si)(Si)", "length_ang": 2.344, "bond_order": 0.97, "charge": 0.01, "angle_from_the_leaving_atom": 110}, {"atoms": "Si2–Si10", "group": "SiH(Si)(Si)", "length_ang": 2.351, "bond_order": 0.94, "charge": -0.02, "angle_from_the_leaving_atom": 109}], "highest_filled_eV": -9.195, "lowest_empty_eV": 0.374}, "etchant_with_its_waters": {"molecules": "H₂O₂ + 3 H₂O", "highest_filled_eV": -10.452}}, "mechanism": "oxidation in several steps", "lowest_path_found": [{"point": "the reactants' complex", "molecules": "Si₁₀H₁₆O + H₂O₂ + 3 H₂O", "free_energy_at_25_C_kJ_per_mol": {"ωB97M-V": 22.9, "PBE0-D3(BJ)": 17.1, "r²SCAN-D4": 15.8, "LC-ωPBE-D3(BJ)": 23.3, "ωB97M-V in C-PCM": 27.2}, "energy_without_thermal_terms_by_ωB97M-V_kJ_per_mol": -38.9, "centre": "Si2", "centre's_charge": 0.72, "centre's_neighbours": [{"atoms": "Si2–H3", "group": "H, which leaves", "length_ang": 1.487, "bond_order": 0.93, "charge": -0.13}, {"atoms": "Si2–O1", "group": "OH", "length_ang": 1.674, "bond_order": 0.74, "charge": -0.86, "hydrogen_bonds_accepted": 2, "angle_from_the_leaving_atom": 105}, {"atoms": "Si2–Si4", "group": "SiH(Si)(Si)", "length_ang": 2.352, "bond_order": 0.95, "charge": -0.02, "angle_from_the_leaving_atom": 110}, {"atoms": "Si2–Si11", "group": "SiH(Si)(Si)", "length_ang": 2.351, "bond_order": 0.95, "charge": -0.01, "angle_from_the_leaving_atom": 110}]}, {"point": "saddle 1", "what": "Between the two ends of its descents, Si2–O13 forms and H35 moves from O13 to O15.", "unstable_mode_per_cm": "350i", "that_mode_mostly_changes": ["O13–H35", "O15–H35"], "free_energy_at_25_C_kJ_per_mol": {"ωB97M-V": 69.1, "PBE0-D3(BJ)": 68.1, "r²SCAN-D4": 56.4, "LC-ωPBE-D3(BJ)": 72.2, "ωB97M-V in C-PCM": 72.7}, "energy_without_thermal_terms_by_ωB97M-V_kJ_per_mol": 9.4, "note": "By ωB97M-V, with the thermal terms, it lies under a neighbouring minimum, and so is no barrier from that side.", "centre": "Si2", "centre's_charge": 0.78, "centre's_neighbours": [{"atoms": "Si2–H3", "group": "H, which leaves", "length_ang": 1.536, "bond_order": 0.79, "charge": -0.25}, {"atoms": "Si2–O1", "group": "OH", "length_ang": 1.722, "bond_order": 0.66, "charge": -0.85, "hydrogen_bonds_accepted": 1, "angle_from_the_leaving_atom": 93}, {"atoms": "Si2–Si4", "group": "SiH(Si)(Si)", "length_ang": 2.366, "bond_order": 0.91, "charge": -0.01, "angle_from_the_leaving_atom": 94}, {"atoms": "Si2–Si11", "group": "SiH(Si)(Si)", "length_ang": 2.355, "bond_order": 0.92, "charge": -0.0, "angle_from_the_leaving_atom": 97}, {"atoms": "Si2–O13", "group": "O(O)", "length_ang": 2.007, "bond_order": 0.33, "charge": -0.47, "hydrogen_bonds_accepted": 1, "angle_from_the_leaving_atom": 173}], "other_changing_bonds": [{"atoms": "O13–H35", "length_ang": 1.296, "bond_order": 0.34}, {"atoms": "O15–H35", "length_ang": 1.139, "bond_order": 0.5}]}, {"point": "intermediate 1", "what": "an adduct", "molecules": "Si₁₀H₁₇O₃⁻ + H₃O⁺ + 2 H₂O", "free_energy_at_25_C_kJ_per_mol": {"ωB97M-V": 74.1, "PBE0-D3(BJ)": 72.7, "r²SCAN-D4": 60.6, "LC-ωPBE-D3(BJ)": 78.6, "ωB97M-V in C-PCM": 79.8}, "energy_without_thermal_terms_by_ωB97M-V_kJ_per_mol": 8.3, "centre": "Si2", "centre's_charge": 0.8, "centre's_neighbours": [{"atoms": "Si2–H3", "group": "H, which leaves", "length_ang": 1.543, "bond_order": 0.78, "charge": -0.26}, {"atoms": "Si2–O1", "group": "OH", "length_ang": 1.73, "bond_order": 0.64, "charge": -0.85, "hydrogen_bonds_accepted": 1, "angle_from_the_leaving_atom": 91}, {"atoms": "Si2–Si4", "group": "SiH(Si)(Si)", "length_ang": 2.374, "bond_order": 0.89, "charge": -0.02, "angle_from_the_leaving_atom": 93}, {"atoms": "Si2–Si11", "group": "SiH(Si)(Si)", "length_ang": 2.358, "bond_order": 0.91, "charge": -0.01, "angle_from_the_leaving_atom": 96}, {"atoms": "Si2–O13", "group": "O(O)", "length_ang": 1.919, "bond_order": 0.39, "charge": -0.5, "hydrogen_bonds_accepted": 1, "angle_from_the_leaving_atom": 172}]}, {"point": "saddle 2", "what": "Between the two ends of its descents, H3–O14 forms, Si2–H3 breaks, O13–O14 breaks and H36 moves from O15 to O13.", "unstable_mode_per_cm": "564i", "that_mode_mostly_changes": ["H3–O14", "O13–O14"], "free_energy_at_25_C_kJ_per_mol": {"ωB97M-V": 121.1, "PBE0-D3(BJ)": 102.6, "r²SCAN-D4": 67.3, "LC-ωPBE-D3(BJ)": 139.0, "ωB97M-V in C-PCM": 126.6}, "energy_without_thermal_terms_by_ωB97M-V_kJ_per_mol": 59.6, "centre": "Si2", "centre's_charge": 0.9, "centre's_neighbours": [{"atoms": "Si2–H3", "group": "H, which leaves", "length_ang": 1.603, "bond_order": 0.58, "charge": -0.19}, {"atoms": "Si2–O1", "group": "OH", "length_ang": 1.739, "bond_order": 0.58, "charge": -0.89, "hydrogen_bonds_accepted": 1, "angle_from_the_leaving_atom": 160}, {"atoms": "Si2–Si4", "group": "SiH(Si)(Si)", "length_ang": 2.357, "bond_order": 0.9, "charge": -0.02, "angle_from_the_leaving_atom": 95}, {"atoms": "Si2–Si11", "group": "SiH(Si)(Si)", "length_ang": 2.366, "bond_order": 0.89, "charge": -0.04, "angle_from_the_leaving_atom": 91}, {"atoms": "Si2–O14", "group": "O(O)", "length_ang": 1.741, "bond_order": 0.6, "charge": -0.54, "hydrogen_bonds_accepted": 1, "angle_from_the_leaving_atom": 65}], "other_changing_bonds": [{"atoms": "H3–O14", "length_ang": 1.788, "bond_order": 0.17}, {"atoms": "O13–O14", "length_ang": 1.654, "bond_order": 0.77}, {"atoms": "O13–H36", "length_ang": 1.493, "bond_order": 0.21}, {"atoms": "O15–H36", "length_ang": 1.044, "bond_order": 0.62}]}, {"point": "the products' complex", "molecules": "Si₁₀H₁₆O₂ + 4 H₂O", "free_energy_at_25_C_kJ_per_mol": {"ωB97M-V": -420.4, "PBE0-D3(BJ)": -418.2, "r²SCAN-D4": -421.6, "LC-ωPBE-D3(BJ)": -421.5, "ωB97M-V in C-PCM": -422.1}, "energy_without_thermal_terms_by_ωB97M-V_kJ_per_mol": -485.7, "centre": "Si2", "centre's_charge": 1.08, "centre's_neighbours": [{"atoms": "Si2–H3", "group": "H(O), which leaves", "length_ang": 2.281, "bond_order": 0, "charge": 0.39}, {"atoms": "Si2–O1", "group": "OH", "length_ang": 1.664, "bond_order": 0.76, "charge": -0.89, "hydrogen_bonds_accepted": 1}, {"atoms": "Si2–Si4", "group": "SiH(Si)(Si)", "length_ang": 2.349, "bond_order": 0.92, "charge": -0.03}, {"atoms": "Si2–Si11", "group": "SiH(Si)(Si)", "length_ang": 2.349, "bond_order": 0.92, "charge": -0.02}, {"atoms": "Si2–O13", "group": "OH", "length_ang": 1.664, "bond_order": 0.76, "charge": -0.89, "hydrogen_bonds_accepted": 1}]}], "barrier": {"at_25_C_kJ_per_mol": {"ωB97M-V": 121.1, "PBE0-D3(BJ)": 102.6, "r²SCAN-D4": 67.3, "LC-ωPBE-D3(BJ)": 139.0, "ωB97M-V in C-PCM": 126.6}, "range_over_the_methods_kJ_per_mol": 71.7, "that_range_as_percent_of_ωB97M-V's_barrier": 59, "by_ωB97M-V_it_runs": "from the separate reactants to saddle 2", "its_parts_by_ωB97M-V_kJ_per_mol": {"energy_in_a_vacuum": 7.1, "the_continuum": 52.5, "zero_point_energy": 1.3, "thermal_enthalpy": -4.3, "minus_T_times_entropy": 64.4}, "the_same_rise_by_the_structures'_B3LYP-D4_kJ_per_mol": 113.0}, "rates": [{"celsius": 25, "barrier_by_ωB97M-V_kJ_per_mol": 121.1, "log10_of_the_rate_per_second_with_1_mol_per_L_of_etchant": {"ωB97M-V": -8.4, "PBE0-D3(BJ)": -5.2, "r²SCAN-D4": 1.0, "LC-ωPBE-D3(BJ)": -11.6, "ωB97M-V in C-PCM": -9.4}, "log10_of_the_dilute_rate_constant_from_the_separate_reactants_by_ωB97M-V_L_per_mol_s": -8.4}, {"celsius": 80, "barrier_by_ωB97M-V_kJ_per_mol": 133.3, "log10_of_the_rate_per_second_with_1_mol_per_L_of_etchant": {"ωB97M-V": -6.8, "PBE0-D3(BJ)": -4.1, "r²SCAN-D4": 1.1, "LC-ωPBE-D3(BJ)": -9.5, "ωB97M-V in C-PCM": -7.7}}], "another_path": {"mechanism": "oxidation in several steps", "points": ["the reactants' complex", {"point": "saddle 3", "what": "Between the two ends of its descents, Si2–O14 forms, H39 moves from O17 to O1 and H40 moves from O14 to O17.", "unstable_mode_per_cm": "355i", "that_mode_mostly_changes": ["O1–H39", "O14–H40", "O17–H39"], "free_energy_at_25_C_kJ_per_mol": {"ωB97M-V": 114.6, "PBE0-D3(BJ)": 114.6, "r²SCAN-D4": 100.5, "LC-ωPBE-D3(BJ)": 119.6, "ωB97M-V in C-PCM": 115.9}, "energy_without_thermal_terms_by_ωB97M-V_kJ_per_mol": 57.7, "centre": "Si2", "centre's_charge": 0.77, "centre's_neighbours": [{"atoms": "Si2–H3", "group": "H, which leaves", "length_ang": 1.536, "bond_order": 0.79, "charge": -0.25}, {"atoms": "Si2–O1", "group": "OH", "length_ang": 1.728, "bond_order": 0.65, "charge": -0.82, "hydrogen_bonds_accepted": 1, "angle_from_the_leaving_atom": 92}, {"atoms": "Si2–Si4", "group": "SiH(Si)(Si)", "length_ang": 2.358, "bond_order": 0.92, "charge": 0.01, "angle_from_the_leaving_atom": 96}, {"atoms": "Si2–Si11", "group": "SiH(Si)(Si)", "length_ang": 2.361, "bond_order": 0.91, "charge": 0.0, "angle_from_the_leaving_atom": 94}, {"atoms": "Si2–O14", "group": "O(O)", "length_ang": 2.026, "bond_order": 0.33, "charge": -0.53, "hydrogen_bonds_accepted": 1, "angle_from_the_leaving_atom": 176}], "other_changing_bonds": [{"atoms": "O1–H39", "length_ang": 1.354, "bond_order": 0.29}, {"atoms": "O14–H40", "length_ang": 1.525, "bond_order": 0.2}, {"atoms": "O17–H39", "length_ang": 1.102, "bond_order": 0.53}, {"atoms": "O17–H40", "length_ang": 1.044, "bond_order": 0.63}]}, {"point": "intermediate 2", "what": "an adduct", "molecules": "Si₁₀H₁₈O₃ + 3 H₂O", "free_energy_at_25_C_kJ_per_mol": {"ωB97M-V": 76.4, "LC-ωPBE-D3(BJ)": 83.1, "ωB97M-V in C-PCM": 76.6}, "energy_without_thermal_terms_by_ωB97M-V_kJ_per_mol": 16.2, "centre": "Si2", "centre's_charge": 0.77, "centre's_neighbours": [{"atoms": "Si2–H3", "group": "H, which leaves", "length_ang": 1.535, "bond_order": 0.77, "charge": -0.23}, {"atoms": "Si2–O1", "group": "OH₂", "length_ang": 2.002, "bond_order": 0.34, "charge": -0.72, "hydrogen_bonds_accepted": 0, "angle_from_the_leaving_atom": 171}, {"atoms": "Si2–Si4", "group": "SiH(Si)(Si)", "length_ang": 2.359, "bond_order": 0.92, "charge": -0.01, "angle_from_the_leaving_atom": 95}, {"atoms": "Si2–Si11", "group": "SiH(Si)(Si)", "length_ang": 2.357, "bond_order": 0.92, "charge": -0.01, "angle_from_the_leaving_atom": 96}, {"atoms": "Si2–O14", "group": "O(O)", "length_ang": 1.738, "bond_order": 0.65, "charge": -0.53, "hydrogen_bonds_accepted": 0, "angle_from_the_leaving_atom": 81}]}, {"point": "saddle 4", "what": "Between the two ends of its descents, H3–O14 forms, Si2–H3 breaks, O13–O14 breaks, H34 moves from O17 to O13 and H39 moves from O1 to O17.", "unstable_mode_per_cm": "645i", "that_mode_mostly_changes": ["H3–O14", "O13–O14"], "free_energy_at_25_C_kJ_per_mol": {"ωB97M-V": 130.9, "PBE0-D3(BJ)": 109.2, "r²SCAN-D4": 72.9, "LC-ωPBE-D3(BJ)": 148.8, "ωB97M-V in C-PCM": 129.3}, "energy_without_thermal_terms_by_ωB97M-V_kJ_per_mol": 69.8, "centre": "Si2", "centre's_charge": 0.85, "centre's_neighbours": [{"atoms": "Si2–H3", "group": "H, which leaves", "length_ang": 1.599, "bond_order": 0.56, "charge": -0.13}, {"atoms": "Si2–O1", "group": "OH₂", "length_ang": 1.846, "bond_order": 0.46, "charge": -0.72, "hydrogen_bonds_accepted": 0, "angle_from_the_leaving_atom": 161}, {"atoms": "Si2–Si4", "group": "SiH(Si)(Si)", "length_ang": 2.354, "bond_order": 0.91, "charge": -0.02, "angle_from_the_leaving_atom": 95}, {"atoms": "Si2–Si11", "group": "SiH(Si)(Si)", "length_ang": 2.352, "bond_order": 0.91, "charge": -0.01, "angle_from_the_leaving_atom": 96}, {"atoms": "Si2–O14", "group": "O(O)", "length_ang": 1.706, "bond_order": 0.68, "charge": -0.56, "hydrogen_bonds_accepted": 0, "angle_from_the_leaving_atom": 63}], "other_changing_bonds": [{"atoms": "H3–O14", "length_ang": 1.72, "bond_order": 0.2}, {"atoms": "O13–O14", "length_ang": 1.709, "bond_order": 0.7}]}, "the products' complex"], "barrier_at_25_C_kJ_per_mol": {"ωB97M-V": 130.9, "PBE0-D3(BJ)": 114.6, "r²SCAN-D4": 100.5, "LC-ωPBE-D3(BJ)": 148.8, "ωB97M-V in C-PCM": 129.3}}, "net_reaction": {"about": "That bond's reaction with the neutral reagent, between separate molecules in the continuum with no explicit water, each at 1 mol/L but for water, which is pure. The path's own products may differ from these, as by taking up water. Against eight measured equilibria, ωB97M-V's net reactions are 28 kJ/mol (109%) too favourable for the four in which HF replaces a borate's OH, and 6 (47%) off on average for the rest.", "smiles": "OO + O[SiH]1[SiH]2[SiH2][SiH]3[SiH2][SiH]([SiH2]2)[SiH2][SiH]1[SiH2]3 >> O + O[Si]1(O)[SiH]2[SiH2][SiH]3[SiH2][SiH]([SiH2]2)[SiH2][SiH]1[SiH2]3", "free_energy_at_25_C_kJ_per_mol": {"ωB97M-V": -432.5, "PBE0-D3(BJ)": -424.9, "r²SCAN-D4": -428.2, "LC-ωPBE-D3(BJ)": -432.9, "CCSD(T)": -441.9, "ωB97M-V in C-PCM": -430.0}, "energy_without_thermal_terms_by_ωB97M-V_kJ_per_mol": -449.6}, "other_saddles_or_held_points": {"about": "These are the structures' own B3LYP-D4 energies, with no thermal terms, above the reactants' complex. None is on the paths above.", "list": [{"between": ["intermediate 1", "a side reaction's product"], "is_a_saddle": true, "energy_kJ_per_mol": 80.4, "changing_bonds_ang": ["O–H 1.24", "O–H 1.17"]}, {"between": ["the reactants' complex", "the products' complex"], "is_a_saddle": true, "energy_kJ_per_mol": 110.5, "changing_bonds_ang": ["Si–H 1.62", "Si–O 2.85", "H–O 1.36", "O–O 1.80"]}]}, "starts_in_the_search": 8819, "series": ["Si–H on cages cut from silicon, in which what changes is the site", "Si(OH)–H on an edge of a ten-atom cage cut from silicon and capped with H, as on a (100) face with each etchant"], "structures_ang": {"the separate cluster": ["O -1.976 -3.058 0.695", "Si -0.884 -2.355 -0.363", "Si 1.015 -1.841 0.912", "Si 2.613 -0.806 -0.463", "Si 1.733 1.164 -1.385", "Si 1.101 2.618 0.346", "Si -0.516 1.591 1.704", "Si 0.389 -0.368 2.629", "Si -2.395 1.059 0.401", "Si -1.772 -0.402 -1.326", "Si -0.151 0.630 -2.676", "H -2.850 -3.300 0.350", "H -0.534 -3.320 -1.445", "H 1.585 -3.091 1.494", "H 3.022 -1.736 -1.552", "H 3.824 -0.490 0.345", "H 2.763 1.818 -2.243", "H 0.550 3.876 -0.231", "H 2.293 2.974 1.164", "H -0.912 2.523 2.800", "H 1.577 -0.027 3.460", "H -0.615 -1.022 3.514", "H -2.979 2.306 -0.166", "H -3.434 0.418 1.254", "H -2.968 -0.747 -2.151", "H -0.719 1.867 -3.280", "H 0.240 -0.282 -3.787"], "the reactants' complex": ["O -2.016 0.071 -0.378", "Si -0.726 -0.633 -1.180", "H -1.338 -1.424 -2.280", "Si 0.440 -2.047 0.295", "Si 1.211 -0.731 2.080", "Si 2.657 0.932 1.269", "Si 4.475 -0.102 0.200", "Si 3.713 -1.405 -1.598", "Si 2.264 -3.059 -0.781", "Si 2.537 -0.064 -3.124", "Si 0.732 0.991 -2.053", "Si 1.595 2.308 -0.310", "O -4.665 1.801 1.492", "O -5.119 0.692 2.294", "O -4.614 0.774 -0.984", "O -1.900 1.975 1.431", "O -3.174 -1.139 1.898", "H -1.856 0.834 0.257", "H -0.487 -3.096 0.812", "H 0.054 -0.118 2.789", "H 1.948 -1.578 3.060", "H 3.156 1.764 2.403", "H 5.209 -0.968 1.164", "H 5.422 0.937 -0.294", "H 4.873 -2.043 -2.286", "H 2.985 -3.937 0.182", "H 1.781 -3.911 -1.903", "H 2.042 -0.905 -4.250", "H 3.442 0.973 -3.692", "H 0.004 1.856 -3.028", "H 2.597 3.261 -0.866", "H 0.517 3.112 0.326", "H -4.759 1.458 0.555", "H -2.782 -0.832 1.052", "H -5.175 -0.010 -1.086", "H -3.696 0.425 -0.896", "H -1.643 2.856 1.119", "H -4.377 0.028 2.210", "H -2.878 2.014 1.558", "H -2.450 -1.064 2.540"], "saddle 1": ["O 0.455 -1.926 2.455", "Si -0.191 -0.665 1.477", "H -0.544 0.201 2.696", "Si 0.988 1.057 0.363", "Si -0.109 3.053 0.934", "Si -2.347 2.987 0.226", "Si -2.369 2.734 -2.108", "Si -1.282 0.739 -2.704", "Si 0.946 0.863 -1.975", "Si -2.427 -1.057 -1.714", "Si -2.378 -0.834 0.619", "Si -3.483 1.163 1.173", "O 0.486 -1.843 0.001", "O 0.040 -3.220 0.141", "O 2.864 -2.291 -0.208", "O 3.078 -2.721 2.358", "O 4.488 -0.317 -0.895", "H 0.214 -1.830 3.389", "H 2.404 1.158 0.834", "H -0.049 3.279 2.406", "H 0.557 4.219 0.284", "H -3.028 4.264 0.592", "H -1.690 3.895 -2.751", "H -3.777 2.713 -2.601", "H -1.315 0.600 -4.192", "H 1.580 2.054 -2.614", "H 1.698 -0.332 -2.444", "H -3.832 -1.035 -2.218", "H -1.830 -2.346 -2.157", "H -3.135 -1.962 1.245", "H -4.885 1.167 0.663", "H -3.555 1.331 2.653", "H 3.095 -2.508 0.751", "H 0.185 -3.367 1.100", "H 1.762 -2.011 -0.152", "H 3.434 -1.511 -0.485", "H 3.138 -3.654 2.614", "H 2.128 -2.474 2.482", "H 4.409 -0.070 -1.831", "H 4.277 0.496 -0.408"], "intermediate 1": ["O 0.408 -1.998 2.459", "Si -0.208 -0.748 1.434", "H -0.554 0.133 2.653", "Si 0.963 1.005 0.344", "Si -0.126 3.002 0.924", "Si -2.361 2.949 0.207", "Si -2.375 2.703 -2.129", "Si -1.291 0.707 -2.728", "Si 0.937 0.831 -1.995", "Si -2.450 -1.084 -1.745", "Si -2.407 -0.875 0.591", "Si -3.503 1.126 1.148", "O 0.473 -1.855 0.022", "O 0.034 -3.245 0.123", "O 2.919 -2.326 -0.143", "O 3.025 -2.757 2.385", "O 4.488 -0.372 -0.858", "H 0.145 -1.884 3.385", "H 2.380 1.108 0.816", "H -0.073 3.219 2.398", "H 0.546 4.171 0.287", "H -3.040 4.227 0.573", "H -1.692 3.865 -2.764", "H -3.781 2.688 -2.626", "H -1.326 0.573 -4.216", "H 1.568 2.022 -2.637", "H 1.691 -0.363 -2.467", "H -3.850 -1.057 -2.263", "H -1.853 -2.375 -2.189", "H -3.188 -1.998 1.198", "H -4.905 1.138 0.640", "H -3.575 1.294 2.628", "H 3.107 -2.508 0.846", "H 0.186 -3.422 1.074", "H 1.895 -2.052 -0.143", "H 3.492 -1.542 -0.433", "H 3.560 -2.120 2.883", "H 2.083 -2.469 2.513", "H 4.402 -0.155 -1.801", "H 4.254 0.448 -0.393"], "saddle 2": ["O 1.206 -0.335 -1.725", "Si 1.109 0.373 -0.139", "H 1.278 1.441 1.044", "Si 1.508 -1.500 1.234", "Si 0.410 -3.378 0.357", "Si -1.898 -2.955 0.221", "Si -2.699 -2.538 2.389", "Si -1.614 -0.667 3.305", "Si 0.691 -1.104 3.397", "Si -2.032 1.188 1.930", "Si -1.221 0.779 -0.232", "Si -2.353 -1.076 -1.114", "O 3.319 1.365 -1.713", "O 2.403 1.519 -0.345", "O 1.911 2.862 -3.183", "O 1.232 4.033 -0.971", "O 0.240 1.042 -3.835", "H 2.115 -0.438 -2.053", "H 2.971 -1.801 1.329", "H 0.939 -3.701 -0.999", "H 0.616 -4.589 1.205", "H -2.599 -4.154 -0.330", "H -2.466 -3.729 3.254", "H -4.170 -2.297 2.349", "H -2.141 -0.413 4.680", "H 0.923 -2.281 4.284", "H 1.393 0.056 4.015", "H -3.500 1.447 1.906", "H -1.383 2.398 2.511", "H -1.522 1.978 -1.077", "H -3.831 -0.872 -1.153", "H -1.912 -1.337 -2.514", "H 4.134 1.783 -1.384", "H -0.700 1.254 -3.725", "H 1.516 3.435 -2.445", "H 2.576 2.257 -2.652", "H 0.291 4.040 -0.734", "H 1.605 3.245 -0.517", "H 0.481 0.457 -3.065", "H 1.174 2.216 -3.501"], "the products' complex": ["O -0.087 1.743 -1.525", "Si -0.419 0.308 -0.752", "H -2.488 -0.101 -1.623", "Si 1.468 -1.091 -0.701", "Si 0.902 -3.046 0.464", "Si 0.185 -2.498 2.632", "Si 1.923 -1.380 3.748", "Si 2.479 0.591 2.600", "Si 3.184 0.041 0.428", "Si 0.592 1.985 2.514", "Si -1.157 0.885 1.402", "Si -1.696 -1.096 2.537", "O -1.588 -0.537 -1.583", "O -0.753 -0.904 -4.218", "O -3.869 0.859 -1.680", "O -2.446 3.202 -1.866", "O 0.904 1.271 -3.967", "H 0.329 1.654 -2.430", "H 1.896 -1.424 -2.091", "H 2.078 -3.956 0.550", "H -0.180 -3.768 -0.261", "H -0.162 -3.746 3.373", "H 3.117 -2.267 3.834", "H 1.499 -1.050 5.138", "H 3.583 1.292 3.319", "H 3.544 1.280 -0.317", "H 4.402 -0.813 0.506", "H 0.926 3.248 1.800", "H 0.179 2.341 3.900", "H -2.354 1.771 1.313", "H -2.810 -1.792 1.833", "H -2.153 -0.790 3.921", "H -1.109 -0.882 -3.300", "H -0.309 -1.762 -4.294", "H -4.333 0.851 -0.829", "H -3.468 1.761 -1.748", "H -1.555 2.789 -1.796", "H -2.472 3.598 -2.751", "H 1.830 0.987 -3.924", "H 0.388 0.448 -4.158"], "saddle 3": ["O -1.803 -1.088 1.989", "Si -0.753 -0.158 0.978", "H -1.356 1.163 1.480", "Si 1.434 0.260 1.753", "Si 1.714 2.588 1.656", "Si 1.422 3.328 -0.554", "Si 3.061 2.304 -1.888", "Si 2.813 -0.030 -1.803", "Si 3.097 -0.720 0.425", "Si 0.685 -0.579 -2.631", "Si -0.981 0.404 -1.303", "Si -0.686 2.733 -1.402", "O -1.019 -2.703 -0.353", "O -0.021 -1.963 0.421", "O -4.414 -0.737 1.644", "O -3.816 -2.256 -0.561", "O -0.691 -3.166 2.486", "H -2.774 -0.859 1.995", "H 1.592 -0.183 3.173", "H 0.741 3.270 2.554", "H 3.081 2.981 2.106", "H 1.594 4.811 -0.616", "H 4.419 2.687 -1.409", "H 2.934 2.775 -3.297", "H 3.859 -0.660 -2.663", "H 3.076 -2.206 0.516", "H 4.453 -0.276 0.866", "H 0.596 -0.122 -4.048", "H 0.540 -2.065 -2.660", "H -2.325 0.095 -1.877", "H -0.772 3.224 -2.809", "H -1.753 3.432 -0.631", "H -0.557 -2.849 -1.199", "H -0.120 -3.087 3.271", "H -4.319 -1.238 0.795", "H -4.670 0.161 1.385", "H -3.941 -1.775 -1.393", "H -2.843 -2.358 -0.481", "H -1.350 -2.285 2.431", "H -0.144 -2.854 1.653"], "intermediate 2": ["O 0.848 0.117 -1.588", "Si 0.654 1.295 0.019", "H 0.681 2.320 1.160", "Si 1.145 -0.568 1.380", "Si 0.268 -2.578 0.545", "Si -2.040 -2.335 0.183", "Si -3.053 -1.895 2.256", "Si -2.196 0.093 3.164", "Si 0.122 -0.153 3.452", "Si -2.683 1.844 1.677", "Si -1.662 1.431 -0.396", "Si -2.541 -0.559 -1.270", "O 2.438 2.179 -1.943", "O 1.816 2.407 -0.640", "O 3.110 -1.197 -1.904", "O 4.743 0.856 -1.163", "O -0.040 1.160 -3.868", "H 1.715 -0.377 -1.723", "H 2.617 -0.715 1.598", "H 0.946 -2.982 -0.718", "H 0.466 -3.688 1.521", "H -2.599 -3.607 -0.366", "H -2.802 -3.029 3.192", "H -4.530 -1.775 2.086", "H -2.845 0.354 4.484", "H 0.364 -1.283 4.394", "H 0.685 1.075 4.082", "H -4.164 1.942 1.528", "H -2.209 3.138 2.244", "H -1.980 2.568 -1.314", "H -4.026 -0.476 -1.397", "H -2.002 -0.834 -2.631", "H 2.532 3.097 -2.254", "H 0.606 1.215 -4.590", "H 3.152 -1.974 -1.326", "H 3.802 -0.573 -1.569", "H 4.826 0.959 -0.202", "H 4.005 1.454 -1.421", "H 0.582 0.502 -2.471", "H -0.750 0.593 -4.210"], "saddle 4": ["O 0.778 0.049 -1.730", "Si 0.523 1.073 -0.216", "H 0.670 2.265 0.841", "Si 1.090 -0.630 1.307", "Si 0.185 -2.684 0.621", "Si -2.141 -2.469 0.374", "Si -3.054 -1.894 2.460", "Si -2.166 0.153 3.194", "Si 0.165 -0.055 3.385", "Si -2.716 1.812 1.627", "Si -1.809 1.255 -0.464", "Si -2.699 -0.794 -1.176", "O 2.400 2.343 -2.117", "O 1.561 2.364 -0.627", "O 2.934 -1.269 -2.009", "O 4.471 0.806 -1.299", "O 0.505 1.534 -3.831", "H 1.642 -0.510 -1.836", "H 2.573 -0.744 1.443", "H 0.798 -3.118 -0.665", "H 0.461 -3.749 1.628", "H -2.718 -3.774 -0.068", "H -2.750 -2.961 3.455", "H -4.537 -1.787 2.352", "H -2.750 0.499 4.524", "H 0.477 -1.106 4.394", "H 0.749 1.225 3.875", "H -4.200 1.922 1.538", "H -2.195 3.132 2.080", "H -2.148 2.327 -1.448", "H -4.185 -0.727 -1.282", "H -2.170 -1.147 -2.523", "H 2.640 3.285 -2.103", "H 1.262 2.014 -3.407", "H 3.001 -2.035 -1.419", "H 3.610 -0.610 -1.691", "H 4.541 0.902 -0.337", "H 3.754 1.439 -1.572", "H 0.594 0.501 -2.620", "H 0.855 1.166 -4.657"]}, "run_times": ["search by a learned potential (OrbMol-v2) plus a model of solvation (40 atoms): 1,023 s on 32 vCPUs (Intel Xeon).", "convergence of saddles, with the descents to their ends, by B3LYP-D4 in C-PCM water, in PySCF, 6 runs (40 atoms): 1,795 to 3,705 s each on 32 vCPUs (AMD EPYC, Intel Xeon).", "relaxation of the lowest candidates by B3LYP-D4 in C-PCM water, in PySCF, 5 runs (40 atoms): 273 to 2,270 s each on 32 vCPUs (AMD EPYC, Intel Xeon).", "vibrations by B3LYP-D4 in C-PCM water, in PySCF, 18 runs (27 to 40 atoms): 805 to 2,883 s each on 32 vCPUs (AMD EPYC, Intel Xeon).", "search by a learned potential (OrbMol-v2) plus a model of solvation, 3 runs (13 to 28 atoms): 56 to 121 s each on 16 vCPUs (AMD EPYC).", "relaxation of the lowest candidates by B3LYP-D4 in C-PCM water, in PySCF, 2 runs (27 to 28 atoms): 231 to 405 s each on 16 vCPUs (AMD EPYC).", "relaxation of the lowest candidates by B3LYP-D4 in C-PCM water, in PySCF, 3 runs (3 to 13 atoms): 17 to 130 s each on 4 vCPUs (AMD EPYC).", "vibrations by B3LYP-D4 in C-PCM water, in PySCF, 3 runs (3 to 13 atoms): 7 to 184 s each on 4 vCPUs (AMD EPYC, Intel Xeon).", "search by a learned potential (OrbMol-v2) plus a model of solvation, 2 runs (3 to 4 atoms): 10 to 60 s each on 4 vCPUs (AMD EPYC).", "def2-TZVPD single points in PySCF, in four functionals in SMD water, and in ωB97M-V also in C-PCM and a vacuum, 8 runs (40 atoms): 907 to 1,293 s each on 16 vCPUs (AMD EPYC, Intel Xeon).", "def2-TZVPD single points in PySCF, in four functionals in SMD water, and in ωB97M-V also in C-PCM and a vacuum, 2 runs (27 to 28 atoms): 688 to 810 s each on 8 vCPUs (AMD EPYC, Intel Xeon).", "def2-TZVPD single points in PySCF, in four functionals in SMD water, and in ωB97M-V also in C-PCM and a vacuum, 3 runs (3 to 13 atoms): 18 to 108 s each on 4 vCPUs (AMD EPYC, Intel Xeon)."]}